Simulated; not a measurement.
{"formula": "Y3Os2O10", "space_group": "P-1", "property": "relaxed structure and formation energy", "method": {"name": "r²SCAN", "program": "dft", "known_error": "On oxides and halides in our tests, it missed measured formation enthalpies by 0.07 eV per atom and volumes by 1% on average. Its competing phases and elements may have used any of our builds. Put on one zero, their energies agreed within 0.13 meV per atom in nine of ten, but about one magnetic run in fifty ended in another state."}, "notes": ["A learned potential took the relaxation's first steps, and DFT finished it. No distortion of lower symmetry was looked for, except any that an order of spins or orbitals brings, so the crystal may be unstable against one.", "The values with spin–orbit coupling rest on a further run, with no atom moved and the spins started along c. All the others leave it out.", "The hull is built from a list of measured and predicted phases of these elements, in the same method. Most of those were relaxed by a learned potential and then loosely by DFT, which in a few left the potential's cell as it was.", "In our tests the cohesive energies of 22 transition metals missed by 0.4 eV per atom on average, and a compound carries its elements' errors in proportion.", "A label such as Y1 counts that element's sites, in the structure's order.", "The formation energy is relative to hcp Y (ferromagnetic in r²SCAN, unlike the real metal; the moments lower that metal by about 40 meV per Y atom), hcp Os and O₂ molecules.", "Without a U, r²SCAN can turn an insulating oxide or halide with moments into a metal.", "r²SCAN can give a metal moments that are too large, or that the real one lacks, and can choose the wrong order."], "caution": "Some of these results are doubtful; see the notes after them.", "structure": {"cell": {"a": 5.268, "b": 5.309, "c": 7.077, "alpha": 71.44, "beta": 72.08, "gamma": 88.68}, "sites": [["Y", "1a", 0, 0, 0], ["Y", "2i", 0.249, 0.7454, 0.4764], ["Os", "2i", 0.3701, 0.3656, 0.1715], ["O", "2i", 0.0554, 0.1114, 0.2855], ["O", "2i", 0.1303, 0.6303, 0.2283], ["O", "2i", 0.3049, 0.3946, 0.9076], ["O", "2i", 0.3577, 0.3105, 0.4603], ["O", "2i", 0.4328, 0.9334, 0.8181]], "relaxed_in": "r²SCAN", "before_relaxation": {"source": "a guess, made by putting other elements into another crystal's structure, and relaxing or resizing it with learned potentials", "space_group": "C2/m", "cell": {"a": 7.498, "b": 7.623, "c": 6.849, "beta": 115.07}, "sites": [["Y", "2a", 0, 0, 0], ["Y", "4h", 0, 0.2509, 0.5], ["Os", "4i", 0.3702, 0, 0.8203], ["O", "4i", 0.0876, 0, 0.7124], ["O", "4i", 0.339, 0, 0.5288], ["O", "4i", 0.3448, 0, 0.0922], ["O", "8j", 0.1426, 0.2497, 0.2201]]}}, "values": {"formation_energy_eV_per_atom": -2.509, "energy_above_hull_meV_per_atom": 36, "cohesive_energy_eV_per_atom": 6.31, "band_gap_eV": 0.0, "states_at_fermi_level_per_eV_per_atom": 0.08, "unenhanced_sommerfeld_coefficient_mJ_per_K2_per_mol_of_atoms": 0.19, "density_g_per_cm3": 7.53, "volume_Å3_per_atom": 11.86, "magnetic_order": "ferromagnetic", "kind_of_order_is_decided_in_this_method": false, "net_moment_μB_per_formula_unit": 1.0, "formation_energy_with_spin_orbit_eV_per_atom": -2.51, "band_gap_with_spin_orbit_eV": 0.0, "states_at_fermi_level_with_spin_orbit_per_eV_per_atom": 0.11, "dimensions_of_bonding": 3, "is_polar": false, "nearest_neighbours_Å": {"Os–O": 1.87, "Y–O": 2.25}, "neighbours": {"Y1": "8 O at 2.33 to 2.46 Å [YO₈ cube]", "Y2": "7 O (6 at 2.25 to 2.40 and 1 at 2.70 Å) [2 more O at 3.03 to 3.10 Å]", "Os": "6 O at 1.87 to 1.98 Å and 1 Os at 2.37 Å [OsO₆ octahedron, angles 81 to 106°]", "O1": "1 Os at 1.95 Å and 3 Y (1 at 2.26, 1 at 2.38 and 1 at 2.39 Å)", "O2": "1 Os at 1.92 Å and 3 Y (1 at 2.28, 1 at 2.35 and 1 at 2.70 Å)", "O3": "2 Os at 1.96 and 1.98 Å (74° apart) and 1 Y at 2.46 Å", "O4 and O5": "1 Os at 1.87 to 1.95 Å and 2 Y at 2.25 to 2.40 Å"}, "shortest_distances_of_other_pairs_Å": {"Y–Os": 3.26, "Y–Y": 3.61}, "lowest_mixture_of_other_formulas": [{"formula": "Y3OsO7", "space_group": "C222_1", "share_of_atoms": 0.489, "formation_energy_eV_per_atom": -3.063, "structure_is_from": "Alexandria"}, {"formula": "YOsO4", "space_group": "P-1", "share_of_atoms": 0.4, "formation_energy_eV_per_atom": -2.334, "structure_is_from": "our own calculations"}, {"formula": "OsO4", "space_group": "C2/c", "share_of_atoms": 0.111, "formation_energy_eV_per_atom": -1.023, "structure_is_from": "the Materials Project"}], "energy_above_that_mixture_meV_per_atom": 36}, "notes_on_the_results": {"notes": ["The states at the Fermi level are averaged over about 0.1 eV. Its bands overlap so little that this average may be what gives it most of them, so they and the Sommerfeld coefficient are only rough.", "The crystal's relaxation began in space group C2/m with 15 atoms in the primitive cell, and didn't keep that symmetry.", "Through its 8 O, Y1 shares edges with 2 Y and 2 Os, and corners with 6 Y and 6 Os. Through its 7 O, Y2 shares edges with 4 Y and 3 Os, and corners with 3 Y and 1 Os. Through its 6 O, Os shares edges with 4 Y and 1 Os, and corners with 4 Y.", "Another structure of this formula, one built by analogy with a form of La₃Os₂O₁₀, in space group C2/m, lies 10 meV per atom above the crystal.", "The magnetic order is undecided, since the lowest states are too close to rank with confidence.", "It has no gap, as the valence and conduction bands overlap, by at least 0.12 eV.", "With spin–orbit coupling it has no gap, as the valence and conduction bands, of both spins together, overlap by at least 0.13 eV. Without it there is none, as they overlap by at least 0.12 eV. The two overlaps come from different k-points, so a change in them needn't all be the coupling's."]}, "run_times": {"relaxation_and_ground_state": ["The learned potential PET-MAD, first guess at the structure, which DFT may not use (15 atoms): 8 s on 4 vCPUs (AMD EPYC).", "r²SCAN single point, 2 runs (15 atoms): 14 s (60 k-points, spin-polarised) and 21 s (180 k-points, light settings) on 4 vCPUs (Intel Xeon).", "r²SCAN single point, 33 runs (spin-polarised): from 4 s (15 atoms, 144 k-points, light settings) to 2.2 min (60 atoms, 96 k-points, light settings) on 16 vCPUs, summing to 14 min.", "r²SCAN relaxation, 5 runs (spin-polarised): from 31 s (30 atoms, 120 k-points, 7 steps) to 2.8 min (30 atoms, 120 k-points, 11 steps) on 16 vCPUs, summing to 6.1 min.", "r²SCAN single point with band energies, 5 runs (15 atoms, 560 k-points, spin-polarised): from 17 s (bands at 47 k-points) to 72 s (bands at 729 k-points) on 16 vCPUs, summing to 3.9 min.", "r²SCAN single point with density of states (15 atoms, 128 k-points, 1,024-point k-mesh for the density of states, spin-polarised): 12 s on 16 vCPUs (AMD EPYC).", "r²SCAN+SOC single point with density of states (15 atoms, 128 k-points, 1,024-point k-mesh for the density of states): 2.6 min on 16 vCPUs (Intel Xeon).", "r²SCAN+SOC single point with band energies (15 atoms, 128 k-points, bands at 21 k-points): 19 s on 16 vCPUs (AMD EPYC).", "Together these used 7.2 vCPU-hours."]}}